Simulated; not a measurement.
{"formula": "Ba3Sb2O8", "space_group": "R-3m", "property": "electric field gradients and quadrupole couplings", "method": {"name": "r²SCAN", "program": "dft", "known_error": "In our tests on 74 crystals, 83 quadrupole couplings of various elements lay typically 10% from the measured ones, and within 25% four times in five, though small ones can be far off."}, "notes": ["The gradients are for atoms at rest. Vzz is the tensor's principal value of largest size. A coupling is the size of eQVzz/h, for the isotope's tabulated quadrupole moment Q (Stone, IAEA, INDC(NDS)-0833, 2021). A site's number counts its element's sites in the structure's order.", "Spin–orbit coupling is left out, which can move the gradients at and beside Sb. In our tests it moved some heavy elements' by next to nothing, and Bi's in Bi₂Se₃ by over half.", "The remaining notes are on the crystal's structure and ground state.", "The gap in r²SCAN is typically 20 to 30% too narrow, by our tests."], "structure": {"cell": {"a": 6.07, "c": 21.451}, "sites": [["Ba", "3a", 0, 0, 0], ["Ba", "6c", 0, 0, 0.2004], ["Sb", "6c", 0, 0, 0.4059], ["O", "6c", 0, 0, 0.3186], ["O", "18h", 0.1646, 0.8354, 0.1017]], "relaxed_in": "r²SCAN", "starting_structure": "a calculated one, made by putting other elements into a structure from the Materials Project or the Crystallography Open Database and relaxing it with the learned potential PET-OMat"}, "values": {"sites": {"Ba1": {"Vzz_1e21_V_per_m2": -21.5, "asymmetry": 0.0, "isotope": "137Ba", "quadrupole_coupling_size_MHz": 123, "highest_NQR_line_MHz": 61.4}, "Ba2": {"Vzz_1e21_V_per_m2": -16.8, "asymmetry": 0.0, "isotope": "137Ba", "quadrupole_coupling_size_MHz": 95.9, "highest_NQR_line_MHz": 47.9}, "Sb": {"Vzz_1e21_V_per_m2": -1.37, "asymmetry": 0.0, "Vzz_axis": "along c (towards a neighbouring O)", "isotope": "121Sb", "quadrupole_coupling_size_MHz": 18.0, "highest_NQR_line_MHz": 5.4}, "O1": {"Vzz_1e21_V_per_m2": 10.6, "asymmetry": 0.0, "isotope": "17O", "quadrupole_coupling_size_MHz": 6.53, "highest_NQR_line_MHz": 1.96}, "O2": {"Vzz_1e21_V_per_m2": 10.8, "asymmetry": 0.16, "isotope": "17O", "quadrupole_coupling_size_MHz": 6.65, "highest_NQR_line_MHz": 1.99}}}, "ground_state": {"method": "r²SCAN", "program": "dft", "energy_above_hull_meV_per_atom": 60, "magnetic_order": "none"}, "notes_on_the_results": {"notes": ["By Löwdin's projections, Sb's p orbital along the axis of Vzz holds 0.61 electrons, and the two across it 0.62 each on average. These counts move charge from anions to cations, so they compare only between sites with like neighbours, and to about 0.03 electron. In our tests an imbalance of under 0.2 electron followed the gradient poorly."]}, "run_times": {"this_property": ["r²SCAN single point with electric field gradients (13 atoms, 196 k-points): 9 s on 4 vCPUs (AMD EPYC).", "r²SCAN single point (13 atoms, 196 k-points): 12 s on 4 vCPUs (AMD EPYC).", "Together these used 84 vCPU-seconds."]}}